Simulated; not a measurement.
{"formula": "Ca4Si2O7F2", "space_group": "P2_1/c", "property": "elastic stiffness", "method": {"name": "r²SCAN, from the stresses under strains of about 1% with the atoms relaxed, at 0 K", "program": "dft", "known_error": "In our tests of r²SCAN on semiconductors and insulators without moments, the bulk modulus was typically 6% from the measured one (167 crystals), and the shear modulus 4%, mostly too high (57)."}, "notes": ["The constants are the independent ones, in Voigt's notation, with x along a and y in the plane of a and b.", "The first three moduli are a polycrystal's, as Hill's means of Reuss's and Voigt's bounds, and they give the sound speeds and the Debye temperature. The hydrostatic bulk modulus is a single crystal's, in the limit of zero pressure. The minimum conductivity is Cahill's estimate of what vibrations alone would carry in the same solid fully disordered, at high temperature, and isn't the crystal's.", "An elastically stable crystal can still have unstable vibrations.", "The remaining notes are on the crystal's structure and ground state.", "The gap in r²SCAN is typically 20 to 30% too narrow, by our tests."], "values": {"bulk_modulus_GPa": 93.7, "shear_modulus_GPa": 51.7, "young_modulus_GPa": 131, "poisson_ratio": 0.27, "elastically_stable": true, "elastic_constants_GPa": {"C11": 165, "C12": 59.9, "C13": 61.2, "C22": 165, "C23": 61.1, "C33": 150, "C44": 50.4, "C55": 50.5, "C66": 59.5, "C15": 5.1, "C25": -1.2, "C35": 2.2, "C46": 0.9}, "density_g_per_cm3": 3.0, "hydrostatic_bulk_modulus_GPa": 93.6, "bulk_modulus_bounds_GPa": [93.6, 93.8], "shear_modulus_bounds_GPa": [51.5, 51.9], "universal_anisotropy_index": 0.04, "bulk_over_shear_modulus": 1.81, "young_moduli_along_x_y_z_GPa": [131, 131, 117], "linear_compressibilities_along_x_y_z_per_TPa": [3.4, 3.39, 3.9], "longitudinal_sound_speed_km_per_s": 7.37, "transverse_sound_speed_km_per_s": 4.15, "mean_sound_speed_km_per_s": 4.62, "debye_temperature_K": 577, "minimum_lattice_thermal_conductivity_W_per_m_K": 1.5}, "measured": ["Measured: density 2.978 g/cm³ (cuspidine, calculated from X-ray cell)."], "structure": {"cell": {"a": 7.524, "b": 10.527, "c": 10.88, "beta": 109.5}, "sites": [["Ca", "4e", 0.0296, 0.0847, 0.3159], ["Ca", "4e", 0.1639, 0.6326, 0.586], ["Ca", "4e", 0.3298, 0.1351, 0.9239], ["Ca", "4e", 0.4703, 0.5964, 0.2007], ["Si", "4e", 0.227, 0.194, 0.6326], ["Si", "4e", 0.3477, 0.6918, 0.8778], ["O", "4e", 0.0887, 0.2358, 0.4904], ["O", "4e", 0.2184, 0.0467, 0.67], ["O", "4e", 0.2291, 0.2187, 0.2559], ["O", "4e", 0.2209, 0.7195, 0.2599], ["O", "4e", 0.3024, 0.5447, 0.8374], ["O", "4e", 0.3612, 0.7324, 0.0242], ["O", "4e", 0.4363, 0.2292, 0.6209], ["F", "4e", 0.0748, -0.0005, 0.8968], ["F", "4e", 0.4274, 0.505, 0.6003]], "relaxed_in": "r²SCAN", "starting_structure": "a measured one from the Crystallography Open Database"}, "ground_state": {"method": "r²SCAN", "program": "dft", "energy_above_hull_meV_per_atom": 0, "magnetic_order": "none"}, "run_times": {"this_property": ["r²SCAN relaxation in a fixed cell for the elastic constants, 9 runs (60 atoms, 24 k-points): from 20 s (2 steps) to 62 s (5 steps) on 16 vCPUs (AMD EPYC), summing to 7.2 min."]}}